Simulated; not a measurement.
{"formula": "LaEu3V4O16", "space_group": "C222", "property": "refractive index and optical absorption", "method": {"name": "r²SCAN by independent particles, moved to HSE06's gap, without excitons, local fields, phonons or spin–orbit coupling", "program": "dft", "known_error": "We have no test on magnets, and in our tests on 54 other crystals with direct gaps over 1.2 eV, it missed the refractive index measured below the gap by 3% on average."}, "notes": ["Spin–orbit coupling, which is left out, splits a partly filled f shell, and may change the gap and this spectrum markedly.", "The onsets share the error of HSE06's gap. We have no test on trivalent europium, whose empty 4f level may set the gap, and in our tests on three chalcogenides of divalent europium, whose gaps start from 4f levels, HSE06 was 1 to 1.5 eV narrower than the measured gap.", "Coordinates of k are in the reciprocal axes of the conventional cell.", "The remaining notes are on the crystal's structure and ground state.", "r²SCAN puts Eu's filled 4f levels too high, which narrows the gap of a compound of divalent Eu or closes it, and its volume can be 5% too small. It also binds trivalent Eu too weakly, by about 0.6 eV for each Eu atom beyond its usual error, in our test against measurement.", "Beside the open 4f shell of trivalent Ce, Eu or Yb, the gap in r²SCAN usually opens at the 4f levels, and was 4 to 8 times too narrow in our tests on five oxides.", "r²SCAN can choose the wrong magnetic order, or give one to a crystal that really has none."], "caution": "Some of these results are doubtful; see the notes after them.", "structure": {"cell": {"a": 6.409, "b": 10.3, "c": 10.356}, "sites": [["La", "2a", 0, 0, 0], ["Eu", "2c", 0.5, 0, 0.5], ["Eu", "4k", 0.25, 0.25, 0.2532], ["V", "2b", 0, 0.5, 0], ["V", "2d", 0, 0, 0.5], ["V", "4k", 0.25, 0.25, 0.7429], ["O", "8l", 0.0788, 0.1608, 0.8325], ["O", "8l", 0.078, 0.3412, 0.655], ["O", "8l", 0.1664, 0.408, 0.091], ["O", "8l", 0.1702, 0.0901, 0.4096]], "relaxed_in": "r²SCAN", "starting_structure": "a guess, made by putting other elements into another crystal's structure, and relaxing or resizing it with learned potentials"}, "values": {"refractive_index_at_long_wavelengths": 1.95, "electronic_permittivity": 3.81, "refractive_index_at_589_nm": 2.0, "refractive_index_at_589_nm_by_polarisation": {"along a": 2.12, "along b": 1.93, "along c": 1.94}, "birefringence_at_long_wavelengths": 0.169, "birefringence_at_589_nm": 0.191, "abbe_number": 26, "onset_of_direct_absorption_at_1_per_μm_eV": 3.35, "onset_above_band_gap_eV": 0.01, "onset_of_direct_absorption_at_10_per_μm_eV": 3.38, "direct_absorption_at_589_nm_per_μm": 0, "efficiency_of_an_ideal_solar_cell_0.5_μm_thick_by_direct_absorption_percent": 2.0}, "ground_state": {"method": "r²SCAN", "program": "dft", "energy_above_hull_meV_per_atom": 4, "magnetic_order": "ferromagnetic", "kind_of_order_is_decided_in_this_method": false}, "notes_on_the_results": {"notes": ["Every transition is moved up by 2.77 eV, which makes the least direct gap 3.35 eV, as in HSE06. That is also its band gap, to within 0.02 eV. The calculated cell is nearly 2 copies of a smaller one, whose bands it folds together, so the least direct gap here may be an indirect gap of that smaller cell.", "The transition across r²SCAN's least direct gap, at a point near k = (0.43, 0, 0) in this cell's folded zone, is forbidden or nearly so: its Kane energy 2|p|²/m is under 0.01 eV. No transition at that point up to 3.0 eV higher has a mean Kane energy of 1 eV. But absorption is strong just above that gap, so the transition across the least direct gap doesn't describe the edge.", "The polarisations' onsets lie close together: their spread, from where one reaches 1 per μm to where all do, is 0.02 eV.", "Up to 10 eV, the mean ε₂, smoothed by 0.1 eV, has peaks of 0.95 at 3.5 eV, 4.9 at 7.2 eV and 5.7 at 9.7 eV.", "The shift exceeds the gap that it corrects, so the strength of the absorption near the edge is uncertain. Where that absorption is strong, the index is uncertain too, even at long wavelengths. In a magnet one shift for all transitions is crude, and those within an ion's own shell, which colour many such crystals, are missing. r²SCAN misplaces the f levels of La and Eu, so the transitions from or to them are unreliable.", "The remaining notes are on the crystal's structure and ground state.", "Its Eu has a moment of about 6 μB, which marks it as trivalent, or nearly so. The real trivalent ion has no moment in its ground state, since its orbital moment, which is left out here, cancels its spin. r²SCAN also puts its one empty majority-spin 4f level at or just above the Fermi level, which closes any real gap or makes it far too narrow.", "The magnetic order is undecided, since the lowest states are too close to rank with confidence."]}, "run_times": {"this_property": ["HSE06 single point with band energies (24 atoms, 24 k-points, bands at 7 k-points, spin-polarised): 2.0 min on 16 vCPUs (Intel Xeon).", "r²SCAN single point with independent-particle optics (24 atoms, 120 k-points, 60-point k-mesh for the optics, 255 bands, k·p interpolation between the k-points, spin-polarised): 3.4 min on 16 vCPUs (Intel Xeon).", "r²SCAN single point with independent-particle optics (24 atoms, 120 k-points, 1 k-point for the optics, 100 empty bands, spin-polarised): 5.0 min on 16 vCPUs (Intel Xeon).", "Together these used 2.8 vCPU-hours."]}}